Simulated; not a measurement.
{"formula": "La3Rh4Ga2Si2", "space_group": "Immm", "property": "magnetic moments under pressure", "method": {"name": "r²SCAN, from cells of slightly less and more volume with the shape and atoms relaxed, at 0 K", "program": "dft", "known_error": "In our tests of r²SCAN on three strongly magnetic metals, the net moment's fall with pressure was within 12% of the measured one in two of them, but three times too small in YFe₂, and in 29 crystals whose d ln m/d ln V was 1 or more, another meta-GGA found no magnetic order in half, and typically differed by a factor of two in the rest."}, "caution": "The crystal's structure or ground state is in some doubt; see the notes after the results.", "structure": {"cell": {"a": 4.172, "b": 4.135, "c": 25.681}, "sites": [["La", "2a", 0, 0, 0], ["La", "4j", 0.5, 0, 0.3543], ["Rh", "4i", 0, 0, 0.2497], ["Rh", "4j", 0.5, 0, 0.1081], ["Ga", "4i", 0, 0, 0.4493], ["Si", "4j", 0.5, 0, 0.2025]], "relaxed_in": "r²SCAN", "starting_structure": "a calculated one, made by putting other elements into a structure from the Materials Project or the Crystallography Open Database and relaxing it with the learned potential PET-OMat"}, "values": {"log_moment_slope_with_log_volume": null, "hydrostatic_bulk_modulus_GPa": 112}, "ground_state": {"method": "r²SCAN", "program": "dft", "energy_above_hull_meV_per_atom": 5, "magnetic_order": "ferromagnetic", "kind_of_order_is_decided_in_this_method": false}, "notes_on_the_results": {"notes": ["With 2% less and more volume (steps of 0.02 in ln V), and the shape and atoms relaxed, in the same magnetic order, the pressure changes by +2.35 and −2.14 GPa, which is a bulk modulus of 112 GPa. Each 1% of volume changes a by 0.41%, b by 0.21% and c by 0.38%.", "The moments are too weak for a slope, at 0.032 μB per atom. From the squeezed cell to the stretched one, the integral of the spin density's size is 0.035, 0.032 and 0.030 μB per atom.", "The remaining notes are on the crystal's structure and ground state.", "The magnetic order is undecided, since no order with opposed spins was tried. DFT often gives a metal weak moments that the real one lacks, so this one's may not be real."]}, "run_times": {"this_property": ["r²SCAN relaxation in a fixed cell, 8 runs (11 atoms, 400 k-points, spin-polarised): from 29 s (2 steps) to 64 s (4 steps) on 16 vCPUs (AMD EPYC), summing to 6.7 min."]}}